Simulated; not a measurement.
{"formula": "Cs3K2P4", "space_group": "C2/m", "property": "relaxed structure and formation energy", "method": {"name": "r²SCAN+rVV10", "program": "dft", "known_error": "On compounds with a large volume per atom in our tests, it missed measured formation enthalpies by 0.06 eV per atom and volumes by 1.7% on average. Its competing phases and elements may have used any of our builds. Put on one zero, their energies agreed within 0.13 meV per atom in nine of ten, but about one magnetic run in fifty ended in another state."}, "notes": ["A learned potential took the relaxation's first steps, and DFT finished it. No distortion of lower symmetry was looked for, except any that an order of spins or orbitals brings, so the crystal may be unstable against one.", "The hull is built from a list of measured and predicted phases of these elements, in the same method. Most of those were relaxed by a learned potential and then loosely by DFT, which in a few left the potential's cell as it was.", "A label such as Cs1 counts that element's sites, in the structure's order.", "The formation energy is relative to bcc Cs, bcc K and black P (measured enthalpies usually start from red P or else from white P, which lies higher).", "Our list of phases has no other structure of this formula, so none was compared.", "Its gap is called direct or indirect in the zone of the magnetic cell, which is twice as large as the crystal's primitive cell and folds its bands.", "r²SCAN+rVV10 can choose the wrong magnetic order, or give one to a crystal that really has none."], "caution": "Some of these results are doubtful; see the notes after them.", "structure": {"cell": {"a": 11.687, "b": 5.296, "c": 10.55, "beta": 114.65}, "sites": [["Cs", "2a", 0, 0, 0], ["Cs", "4i", 0.2427, 0, 0.8307], ["K", "4i", 0.1189, 0, 0.4196], ["P", "4i", 0.4166, 0, 0.3981], ["P", "4i", 0.4761, 0, 0.2278]], "relaxed_in": "r²SCAN+rVV10", "before_relaxation": {"source": "a calculated one from the Open Quantum Materials Database", "space_group": "C2/m", "cell": {"a": 12.192, "b": 5.229, "c": 10.704, "beta": 111.12}, "sites": [["Cs", "2a", 0, 0, 0], ["Cs", "4i", 0.2404, 0, 0.8159], ["K", "4i", 0.1096, 0, 0.4095], ["P", "4i", 0.42, 0, 0.4057], ["P", "4i", 0.4707, 0, 0.229]]}}, "values": {"formation_energy_eV_per_atom": -0.549, "energy_above_hull_meV_per_atom": 13, "cohesive_energy_eV_per_atom": 2.59, "band_gap_eV": 0.2, "gap_is_direct": false, "least_direct_gap_eV": 0.47, "density_g_per_cm3": 3.36, "volume_Å3_per_atom": 32.97, "magnetic_order": "antiferromagnetic", "kind_of_order_is_decided_in_this_method": true, "net_moment_μB_per_formula_unit": 0.0, "dimensions_of_bonding": 3, "is_polar": false, "nearest_neighbours_Å": {"P–P": 2.18, "K–P": 3.33, "Cs–P": 3.54}, "neighbours": {"Cs1": "4 P at 3.66 Å [CsP₄ square]", "Cs2": "6 P at 3.54 to 3.93 Å, 3 Cs (2 at 3.84 and 1 at 3.93 Å) and 2 K at 3.94 and 3.96 Å", "K": "7 P at 3.33 to 3.58 Å", "P1": "2 P at 2.18 and 2.22 Å (110° apart), 5 K (2 at 3.40, 2 at 3.49 and 1 at 3.58 Å) and 2 Cs at 3.54 Å", "P2": "1 P at 2.18 Å, 2 K at 3.33 Å and 6 Cs at 3.55 to 3.93 Å"}, "shortest_distances_of_other_pairs_Å": {"K–K": 3.81}, "lowest_mixture_of_other_formulas": [{"formula": "Cs5P4", "space_group": "C2/m", "share_of_atoms": 0.6, "formation_energy_eV_per_atom": -0.573, "structure_is_from": "Alexandria"}, {"formula": "K5P4", "space_group": "C2/m", "share_of_atoms": 0.4, "formation_energy_eV_per_atom": -0.547, "structure_is_by_analogy": true}], "energy_above_that_mixture_meV_per_atom": 13}, "notes_on_the_results": {"notes": ["In r²SCAN+rVV10, a gap as narrow as this crystal's is often half the real one, or less."]}, "run_times": {"relaxation_and_ground_state": ["The learned potential PET-MAD, first guess at the structure, which DFT may not use (9 atoms): 11 s on 4 vCPUs (AMD EPYC).", "r²SCAN+rVV10 single point, 2 runs (9 atoms): 6 s (30 k-points, spin-polarised) and 6 s (120 k-points, light settings) on 4 vCPUs (AMD EPYC).", "r²SCAN+rVV10 single point, 12 runs: from 5 s (9 atoms, 120 k-points, spin-polarised, light settings) to 26 s (18 atoms, 144 k-points, spin-polarised) on 16 vCPUs, summing to 2.4 min.", "r²SCAN+rVV10 relaxation, 2 runs (9 atoms): 11 s (144 k-points, 5 steps) and 28 s (128 k-points, spin-polarised, 8 steps) on 16 vCPUs (Intel Xeon).", "r²SCAN+rVV10 single point with band energies, 4 runs (18 atoms, 144 k-points, spin-polarised): from 24 s (bands at 68 k-points) to 61 s (bands at 155 k-points) on 16 vCPUs, summing to 2.5 min.", "Together these used 91 vCPU-minutes."]}}